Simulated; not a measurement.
{"formula": "KH", "space_group": "Fm-3m", "property": "point defect", "of": {"defect": "Na on K's site"}, "method": {"name": "r²SCAN supercell at one k-point, searched from several starting structures in PBEsol, corrected for its size, and set against HSE06's band edges", "program": "VASP 6.6.1, with our DFT code for the band edges and the permittivity, and pydefect 0.10.1 for the correction", "known_error": "This sort of defect wasn't checked systematically, but donors' levels deeper than 0.1 eV were 0.4 eV from measured ones on average, and anion vacancies' 0.6 eV; formation energies were 0.5 eV off for Schottky and Frenkel pairs, nearly all in halides, and a like calculation of neutral oxygen vacancies was 0.8 eV off."}, "notes": ["An electron that might trap itself beside it wasn't sought. This Na has no valence electron left to give once the defect's charge is 0, so at +2 the further holes are on the host's atoms. Only the nearest neighbours are listed, so longer bonds may be left out. HSE06 often makes so wide a gap too narrow, by a few tenths of an eV or, in the widest, by over 2 eV, so levels may lie further from one edge or both than is given, and one just inside the true gap may be missed. The edges' error also passes into the formation energies of charged states, and of those with a shallow or localised carrier.", "The remaining notes are on the crystal's structure and ground state.", "The gap in r²SCAN is typically 20 to 30% too narrow, by our tests."], "caution": "Some of these results are doubtful; see the notes after them.", "structure": {"cell": {"a": 5.658}, "sites": [["K", "4a", 0, 0, 0], ["H", "4b", 0.5, 0.5, 0.5]], "relaxed_in": "r²SCAN", "starting_structure": "a measured one from the Crystallography Open Database"}, "values": {"host_band_gap_eV": 4.5, "stable_charges": [2, 0], "further_charges_may_be_stable": true, "transition_levels": [{"charges": "+2/0", "above_valence_band_eV": 1.52, "below_conduction_band_eV": 2.98}], "formation_energy_with_fermi_level_at_valence_band_top_eV": {"+2": -2.79, "0": 0.25}, "formation_energy_with_fermi_level_in_mid_gap_eV": 0.25, "growth_for_these_energies": {"chemical_potentials_from_elements_at_0_K_eV": {"Na": 0.0, "K": 0.0}, "in_equilibrium_with": ["elemental K", "elemental Na"]}}, "ground_state": {"method": "r²SCAN", "program": "our DFT code", "energy_above_hull_meV_per_atom": 0, "magnetic_order": "none"}, "repeats": [{"of": "the study of a defect", "report": ["With r²SCAN, our DFT code recomputed the charge states that are stable or nearly so, on VASP's structures, with its own PAW files and elemental energies. The conditions of growth, the permittivity and HSE06's shift of the band edges weren't recomputed. Our DFT code's orbitals weren't examined, so VASP's runs decide which states count, and which of them move with a band edge. VASP's values are in brackets. Counting from the valence-band top, it has (+2/0) at 1.55 eV (1.52 eV). The defect's formation energy in mid-gap is 0.28 eV (0.25 eV), and its emission peaks at 0.46 eV (0.47 eV). The band is 1.03 eV wide (1.03 eV) at 300 K, but that keeps the phonons' energy from VASP's forces. The light is that of the transition that was picked from VASP's levels, and its relaxation is 2.84 eV (2.86 eV).", "VASP finds no acceptor level, and the states that our DFT code repeated give none.", "The light's figures are only for information in both codes.", "The repeat doesn't remove any doubt that the notes give."], "run_times": {"this_calculation": ["Our DFT code, r²SCAN single point, 5 runs (54 atoms, 1 k-point): from 6 s to 29 s (spin-polarised, charged cell) on 4 vCPUs, summing to 89 s.", "pydefect, finite-size charge corrections, 3 runs: 2 s each on 4 vCPUs (Intel Xeon), summing to 6 s.", "Our DFT code, r²SCAN single point with band energies, 2 runs (2 atoms, 7×7×7 k-mesh): 3 s (bands at 37 k-points) and 3 s (bands at 26 k-points) on 4 vCPUs (Intel Xeon).", "Together these used 6.7 vCPU-minutes."]}}], "notes_on_the_results": {"notes": ["Charges from +2 to −2 were calculated, in a supercell of 54 atoms whose images lie 12.0 Å apart. There, at one mean-value k-point, away from Γ, VASP relaxed 17 defect structures with PBEsol, and then, with r²SCAN, the best at each charge that the defect held. A relaxation stops, often at its first step in the second functional, once it is predicted to gain under 4 meV more in the first or 8 meV in the second, and that gain is counted. One that runs out of steps may have up to 50 meV left. The size correction (after Kumagai and Oba) uses a static permittivity of 7.1.", "Aligned by the mean electrostatic potential, HSE06's valence-band top lies 0.46 eV below r²SCAN's, and its conduction-band bottom 0.17 eV above r²SCAN's, whose gap is 3.87 eV with the supercell's settings. Unless it is said below, a deep level stays put while those edges move, so its depth changes by that edge's shift.", "The level (+2/0) takes more than one electron at once (negative U), and there the charge +1 lies 0.35 eV higher with its hole self-trapped (and its self-interaction taken out).", "At a charge of 0, it has 6 H at 2.68 Å, where K had 6 H at 2.83 Å. At a charge of +2, it has 6 H at 2.25 to 2.53 Å, where K had 6 H at 2.83 Å, and lies 0.7 Å off the site, and 2 H atoms have moved 1.6 to 1.7 Å towards the defect's site, and two H have formed a bond of 0.76 Å.", "By these energies the crystal can't form from H₂ at 1000 K and 1 bar (−0.71 eV for H), so the growth that needs the least of that gas is taken, whether or not it is the best.", "The following capture's numbers are only for information, and aren't settled, since one of its two states is never stable. At a charge of +1 the defect can capture an electron from the conduction-band bottom, which frees 3.33 eV. The atoms then move, by 4.5 amu^½ Å in mass-weighted distance, and give 2.86 eV to phonons, so the emission peaks at 0.47 eV. Of that relaxation, 0.41 eV is the correction for the cell's size, mostly for the ions' polarisation beyond it. The motion and its forces are only those within the cell. By the forces that set off that motion, the phonons' mean energy is 50 meV, and so the Huang–Rhys factor is 57. That makes the band 0.89 eV wide at half its height in the cold, and 1.03 eV at 300 K. The two states' parabolas cross 0.02 eV up, which is the classical barrier to capture without light. Any error in HSE06's gap passes into these energies. This capture is at the level (+1/0), 1.17 eV above the valence-band top and 3.33 eV below the conduction-band bottom. That isn't among the levels above, since the state at a charge of +1 misses being stable by 0.35 eV where it comes nearest. In that state the hole traps itself. Two H that were 3.79 Å apart move by 1.5 Å each, and join into H₂ with a bond of 0.82 Å. The unpaired electron lies in and around the two sites that they came from, and the two H have 11% of the part of its orbital that lies within spheres about the atoms.", "At a charge of +1 the hole is trapped on the sites of two H that were 3.79 Å apart and have joined into H₂, and its level is taken to move with the valence-band top. The orbital beside those two H is unlike the valence band's, so a better functional would move the two differently, and the energy is less certain than usual. Zero-point motion, which is large for H, is left out.", "The charge +1 misses being stable by hardly more than its level is taken to move, if at all, so it may be stable, and the negative U isn't settled.", "With the Fermi level at the valence-band top, the formation energy is −0.92 eV at a charge of +1 and 10.31 eV at −2. By these runs those charges are never stable, and in a larger cell the defect may not keep −2.", "With the Fermi level less than 1.39 eV above the valence-band top its energy is below zero, so it would form until it had pushed the Fermi level back.", "The remaining notes are on the crystal's structure and ground state.", "Learned potentials relaxed some other structures of this formula and put them higher, and DFT didn't calculate them, so one may still be lower."]}, "run_times": {"this_property": ["Our DFT code, r²SCAN single point, 2 runs (2 atoms): 2 s (9×9×9 k-mesh) and 4 s (6×6×6 k-mesh) on 4 vCPUs.", "Our DFT code, HSE06 single point with band energies (2 atoms, 5×5×5 k-mesh, bands at 1 k-point): 2 s on 16 vCPUs (Intel Xeon).", "Our DFT code, r²SCAN single point with band energies (2 atoms, 7×7×7 k-mesh, bands at 4 k-points): 6 s on 4 vCPUs (Intel Xeon).", "Our DFT code, r²SCAN DFPT Γ-point phonons, permittivity and Born charges with their ground state (2 atoms, 6×6×6 k-mesh, further k-points of its own for the field's response): 10 s on 4 vCPUs (Intel Xeon).", "pydefect, finite-size charge corrections, 26 runs: 2 to 4 s each on 4 vCPUs (AMD EPYC), summing to 65 s.", "Its runs, timed or not, include those on the perfect crystal, and any on an element, but not those behind its hull of competing phases."]}}